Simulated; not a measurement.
{"formula": "Sr2ZnN2", "space_group": "I4/mmm", "property": "point defect", "of": {"defect": "Li on Zn's site"}, "method": {"name": "r²SCAN supercell at one k-point, searched from several starting structures in PBEsol, corrected for its size, and set against HSE06's band edges", "program": "VASP 6.6.1, with our DFT code for the band edges and the permittivity, and pydefect 0.10.1 for the correction", "known_error": "Twenty-four acceptors' levels were 0.26 eV from measured ones on average, and mostly too deep; formation energies were 0.5 eV off for Schottky and Frenkel pairs, nearly all in halides, and a like calculation of neutral oxygen vacancies was 0.8 eV off."}, "notes": ["Charges from +1 to −1 were calculated, in a supercell of 60 atoms whose images lie 10.9 Å apart. There, at one mean-value k-point, away from Γ, VASP relaxed six defect structures with PBEsol, and then, with r²SCAN, the best at each charge that the defect held. A relaxation stops, often at its first step in the second functional, once it is predicted to gain under 4 meV more in the first or 8 meV in the second, and that gain is counted. One that runs out of steps may have up to 50 meV left. The size correction (after Kumagai and Oba) uses a static permittivity of 15.4.", "N₂ is taken as no richer than at 1000 K and 1 bar, and all else is at 0 K.", "Only the nearest neighbours are listed, so longer bonds may be left out.", "The remaining notes are on the crystal's structure and ground state.", "The gap in r²SCAN is typically 20 to 30% too narrow, by our tests."], "structure": {"cell": {"a": 3.853, "c": 12.773}, "sites": [["Sr", "4e", 0, 0, 0.3415], ["Zn", "2a", 0, 0, 0], ["N", "4e", 0, 0, 0.1425]], "relaxed_in": "r²SCAN", "starting_structure": "a measured one from the Crystallography Open Database"}, "values": {"host_band_gap_eV": 1.67, "stable_charges": [0, -1], "transition_levels": [{"charges": "0/-1", "above_valence_band_eV": 0.06, "below_conduction_band_eV": 1.61, "kind": "shallow acceptor"}], "formation_energy_with_fermi_level_at_valence_band_top_eV": {"0": 1.77, "-1": 1.83}, "formation_energy_with_fermi_level_in_mid_gap_eV": 1.0, "growth_for_these_energies": {"favours_the_defect": "most", "chemical_potentials_from_elements_at_0_K_eV": {"Li": -0.29, "Zn": -0.54}, "in_equilibrium_with": ["N₂ gas at 1000 K and 1 bar", "solid Sr₂N from the Materials Project", "solid LiSrN from the Materials Project"]}}, "ground_state": {"method": "r²SCAN", "program": "our DFT code", "energy_above_hull_meV_per_atom": 0, "magnetic_order": "none"}, "notes_on_the_results": {"notes": ["Aligned by the mean electrostatic potential, HSE06's valence-band top lies 0.50 eV below r²SCAN's, and its conduction-band bottom 0.04 eV above r²SCAN's, whose gap is 1.13 eV with the supercell's settings. Unless it is said below, a deep level stays put while those edges move, so its depth changes by that edge's shift.", "The level (0/−1) is shallow: no deeper state of its hole was found by a search that began in PBEsol, and a hydrogen-like model with a calculated band mass of 1.1 free-electron masses binds it by roughly 0.063 eV.", "At a charge of −1, it has 2 N at 1.91 Å, where Zn had 2 N at 1.82 Å."]}, "run_times": {"this_property": ["Our DFT code, r²SCAN single point (5 atoms, 100 k-points): 5 s on 4 vCPUs (AMD EPYC).", "Our DFT code, HSE06 single point with band energies (5 atoms, 147 k-points, bands at 3 k-points): 39 s on 16 vCPUs (AMD EPYC).", "Our DFT code, r²SCAN single point with band energies (5 atoms, 243 k-points, bands at 4 k-points): 7 s on 4 vCPUs (AMD EPYC).", "Our DFT code, r²SCAN DFPT Γ-point phonons, permittivity and Born charges with their ground state (5 atoms, 243 k-points, further k-points of its own for the field's response): 18 s on 16 vCPUs (AMD EPYC).", "pydefect, finite-size charge corrections, 6 runs: 2 to 4 s each on 4 vCPUs, summing to 15 s.", "Its runs, timed or not, include those on the perfect crystal, and any on an element, but not those behind its hull of competing phases."]}}